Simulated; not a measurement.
{"formula": "Sc12PdIn3", "space_group": "P4/mmm", "property": "orbital make-up of the electronic states", "method": {"name": "r²SCAN, with Löwdin's projections of the states", "program": "our DFT code", "known_error": "In our tests on 61 crystals, our DFT code and VASP agreed within 0.05 eV on a centre and 1 point on a share nine times in ten, but another choice of orbitals often changes a share by 10 to 60% of itself, and typically moves a centre by 0.1 eV, or by 0.3 for an early metal's d and 0.7 for a metal's p."}, "notes": ["Our DFT code projects the states on free atoms' orbitals, made orthogonal by Löwdin's method, and our own script averages over energy, so counts and shares are approximate.", "A shell's centre is the mean energy of the middle 80% of its filled states, over all its element's atoms, and its marks are the means around their 10% and 90% points. Its count includes its share of the bonds, so a formally empty shell has one too.", "Energies are from the Fermi level, and states are counted down to −12 eV, or −17 for Sc 3d, In 5s and In 5p. A shell may have gaps between its marks, so its centre is a mean and needn't be a level. Weight in a distant band can pull a mark far out, and the centre too.", "Densities of states are of both spins, and are converged to about 5%, except beside narrow peaks and in dips. Those at the Fermi level are averaged over about 0.1 eV, so beside a steep edge they take in its tail.", "The rest of the states lies in shells that aren't named, such as most elements' outer s, or in no orbital, as between the atoms. Most metals' empty p shells aren't projected on, so their neighbours' counts and shares take in part of that weight.", "The d shell of Sc is wide enough to take in part of the neighbours' states, so its weight in the filled states and at the Fermi level can be too high.", "These states are calculated without spin–orbit coupling, which would split In 5p.", "The remaining notes are on the crystal's structure and ground state.", "r²SCAN can give a metal moments that are too large, or that the real one lacks, and can choose the wrong order."], "caution": "The crystal's structure or ground state is in some doubt; see the notes after the results.", "structure": {"cell": {"a": 4.535, "c": 17.512}, "sites": [["Sc", "1a", 0, 0, 0], ["Sc", "1b", 0, 0, 0.5], ["Sc", "2g", 0, 0, 0.2409], ["Sc", "4i", 0, 0.5, 0.1117], ["Sc", "4i", 0, 0.5, 0.3711], ["Pd", "1c", 0.5, 0.5, 0], ["In", "1d", 0.5, 0.5, 0.5], ["In", "2h", 0.5, 0.5, 0.2422]], "relaxed_in": "r²SCAN", "starting_structure": "a calculated one from the Alexandria database"}, "values": {"filled_shells": {"Sc 3d": {"electrons_per_atom": 1.8, "centre_eV": -1.09, "lower_mark_eV": -3.2, "upper_mark_eV": -0.2}, "Pd 4d": {"electrons_per_atom": 9.2, "centre_eV": -3.32, "lower_mark_eV": -3.6, "upper_mark_eV": -2.6}, "In 5s": {"electrons_per_atom": 1.3, "centre_eV": -5.82, "lower_mark_eV": -6.8, "upper_mark_eV": -3.4}, "In 5p": {"electrons_per_atom": 2.9, "centre_eV": -1.86, "lower_mark_eV": -3.6, "upper_mark_eV": -0.7}}, "states_at_the_fermi_level_per_eV_per_atom": 0.8, "mean_states_per_eV_per_atom_in_ranges_from_the_fermi_level": {"−1.5 to 0 eV": 0.96, "−0.3 to 0 eV": 1.13, "0 to 0.3 eV": 0.75, "0 to 1.5 eV": 1.22}, "shares_at_the_fermi_level_percent": {"Sc 3d": 83, "In 5p": 6, "Pd 4d": 2, "the rest": 10}, "states_at_the_fermi_level_per_eV_per_atom_of_its_element": {"Sc 3d": 0.88, "Pd 4d": 0.23, "In 5s": 0.006, "In 5p": 0.24}}, "ground_state": {"method": "r²SCAN", "program": "our DFT code", "energy_above_hull_meV_per_atom": 73, "magnetic_order": "ferromagnetic", "kind_of_order_is_decided_in_this_method": false}, "notes_on_the_results": {"notes": ["Within 1.5 eV of the Fermi level the density of states, per eV and atom and averaged over about 0.1 eV, is highest (1.72) at +0.90 eV. Within 1.5 eV of the Fermi level it is lowest (0.52) at the lower end of that range.", "The remaining notes are on the crystal's structure and ground state.", "The magnetic order is undecided, since the lowest states are too close to rank with confidence."]}, "run_times": {"this_property": ["Our DFT code, r²SCAN single point with density of states (16 atoms, 192 k-points, 900-point k-mesh for the density of states, spin-polarised): 45 s on 16 vCPUs (AMD EPYC)."]}}